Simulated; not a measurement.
{"formula": "Ca2Ru2O7", "space_group": "Ima2", "property": "surface energy and band edges", "of": {"face": "(0 1 0)", "termination": "half a plane of O, with half a plane of Ca2Ru2 at 0.48 Å, half a plane of O at 0.97 Å and O at 1.69 Å beneath it as cut"}, "method": {"name": "r²SCAN on a slab, with HSE06 for the band edges that are marked so", "program": "dft", "known_error": "Magnets with a gap are untested, and on ten faces of other crystals ionisation energies were on average 0.8 eV too low in r²SCAN and 0.4 eV off in HSE06, and up to 1.7 and 1.1 too low."}, "notes": ["The slab was started in the crystal's magnetic order, and no other was tried at the face.", "The band edges are the crystal's own, and leave out the face's states in the gap.", "The moments are sizes, for each element's outermost atoms, however deep those lie. Each is within a sphere whose radius is about 0.4 of its atom's shortest bond, so a change in that bond at the face changes the value by that alone.", "The cut isn't flat, but goes round some atoms.", "The cut breaks 11.1 Ca–O (2.22 to 2.86 Å) and 8.3 Ru–O (1.92 to 1.94 Å) bonds per nm², for the two new faces together.", "The slab's atoms weren't shaken in DFT, so any distortion that orders the orbitals at the face may have been missed. In our tests with a U on six faces whose ions have a choice of orbitals, shaking lowered two surface energies, by 12 and 23%.", "The slab is bare and stoichiometric. A learned potential (PET-OMat) chose its cut and starting positions, from which r²SCAN relaxed it, with its middle held. A reconstruction may have been missed.", "The remaining notes are on the crystal's structure and ground state.", "r²SCAN can choose the wrong magnetic order, or give one to a crystal that really has none."], "caution": "Some of these results are doubtful; see the notes after them.", "values": {"surface_energy_J_per_m2": 1.29, "ionisation_energy_eV": 5.55, "electron_affinity_eV": 5.05, "ionisation_energy_hse06_eV": 6.41, "electron_affinity_hse06_eV": 4.71, "gap_at_face_eV": 0.21, "filled_surface_states_above_valence_top_eV": 0.29, "tensile_surface_stress_averaged_over_directions_N_per_m": -0.5, "outer_atoms_move_out_from_slab_middle_A": {"O": {"least": -0.26, "greatest": 0.68}}, "moment_within_spheres_of_topmost_atoms_μB": {"Ru": 0.77}, "their_moment_within_spheres_in_the_crystal_μB": {"Ru": 1.49}}, "structure": {"cell": {"a": 10.087, "b": 7.385, "c": 7.158}, "sites": [["Ca", "4a", 0, 0, 0], ["Ca", "4b", 0.25, 0.2316, 0.2523], ["Ru", "4a", 0, 0, 0.5037], ["Ru", "4b", 0.25, 0.7497, 0.7536], ["O", "4b", 0.25, 0.6631, 0.5013], ["O", "8c", 0.0949, 0.229, 0.5], ["O", "8c", 0.1173, 0.57, 0.2031], ["O", "8c", 0.1186, 0.5609, 0.7931]], "relaxed_in": "r²SCAN", "starting_structure": "a guess, made by putting other elements into another crystal's structure, and relaxing or resizing it with learned potentials", "slab": {"atoms": 132, "thickness_A": 22.2, "surface_cell": {"a": 7.16, "b": 10.09, "gamma": 90.0}}}, "ground_state": {"method": "r²SCAN", "program": "dft", "energy_above_hull_meV_per_atom": 0, "magnetic_order": "antiferromagnetic"}, "notes_on_the_results": {"notes": ["Relaxing moves O atoms by up to 1.2 Å, so the values are of a face that has rearranged, and may no longer end as it was cut.", "The surface stress isn't converged with thickness: a thinner slab gives -0.2 N/m.", "The remaining notes are on the crystal's structure and ground state.", "The crystal's relaxation began in space group Imma with 22 atoms in the primitive cell, and didn't keep that symmetry.", "Without a U, the gap in r²SCAN of a compound with moments on an open d shell can be several times too narrow.", "The ground state leaves out spin–orbit coupling, which is strong on Ru, and can change or remove the moments, and with them the order and any gap."]}, "run_times": {"this_property": ["The learned potential PET-OMat, first guess at the structure, which DFT may not use (44 atoms): 9 s on 4 vCPUs (Intel Xeon).", "The learned potential PET-OMat, screening and relaxations of candidate slabs, 5 runs: from 2.6 min (at most 96 atoms, 1 face) to 10 min (at most 200 atoms, 5 faces) on 16 vCPUs (AMD EPYC), summing to 30 min.", "r²SCAN single point, 21 runs (spin-polarised): from 34 s (44 atoms, 60 k-points) to 21 min (132 atoms, 9 k-points, cell with vacuum) on 16 vCPUs (AMD EPYC), summing to 1.8 h.", "r²SCAN single point, 7 runs (132 atoms, spin-polarised, cell with vacuum): from 7.1 min to 19 min (both of those: 40 k-points) on 32 vCPUs (AMD EPYC), summing to 98 min.", "r²SCAN relaxation in a fixed cell, 7 runs (spin-polarised, cell with vacuum): from 2.9 min (88 atoms, 12 k-points, 7 steps) to 16 min (132 atoms, 15 k-points, 7 steps) on 16 vCPUs (AMD EPYC), summing to 50 min.", "r²SCAN relaxation in a fixed cell (132 atoms, 18 k-points, spin-polarised, cell with vacuum, 15 steps): 16 min on 32 vCPUs (AMD EPYC).", "HSE06 single point with band energies (44 atoms, 18 k-points, bands at 6 k-points, spin-polarised): 1.7 min on 32 vCPUs (AMD EPYC).", "r²SCAN single point with band energies, 3 runs (spin-polarised): from 12 s (44 atoms, 18 k-points, bands at 1 k-point) to 8.2 min (132 atoms, 12 k-points, bands at 17 k-points, cell with vacuum) on 16 vCPUs (AMD EPYC), summing to 8.9 min.", "r²SCAN single point with band energies (132 atoms, 40 k-points, bands at 17 k-points, spin-polarised, cell with vacuum): 16 min on 32 vCPUs (AMD EPYC).", "HSE06 single point, 2 runs (88 atoms, 6 k-points, spin-polarised, cell with vacuum): 9.1 to 9.8 min each on 32 vCPUs (AMD EPYC).", "HSE06 single point (88 atoms, 6 k-points, spin-polarised, cell with vacuum): 13 min on 16 vCPUs (AMD EPYC).", "Together these used 137 vCPU-hours.", "These runs were for 8 cuts of its faces together."]}}